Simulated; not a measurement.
{"formula": "TlInAt2", "space_group": "R-3m", "property": "refractive index and optical absorption", "method": {"name": "r²SCAN+rVV10 by independent particles, moved to HSE06's gap, without excitons, local fields, phonons or spin–orbit coupling", "program": "dft", "known_error": "In our tests on 54 crystals with direct gaps over 1.2 eV, it missed the refractive index measured below the gap by 3% on average, while Abbe numbers were about a quarter too high, and absorption near the edge was often only half the measured."}, "notes": ["The onsets share the error of HSE06's gap. In our tests on ten halides of Tl or Pb, HSE06 without spin–orbit coupling missed the measured gap by 0.3 eV on average, either way.", "In our tests on five halides of Tl or Pb, HSE06's gap with the coupling was 0.4 to 1.0 eV narrower than the measured one.", "Coordinates of k are in the reciprocal axes of the conventional cell.", "The remaining notes are on the crystal's structure and ground state.", "Nearly all the compounds of At from which the hull is built are copies of like elements' compounds, so a missing competing phase is likelier than usual.", "Spin–orbit coupling, left out unless a result names it, is strong in At. In our r²SCAN tests it raised four astatides' formation energies by 0.2 eV per At atom, lowered KAtF₄'s by as much, and narrowed the astatides' gaps by up to 0.9 eV.", "The ground state's two gaps alone don't show whether spin–orbit coupling has inverted the bands.", "The gap in r²SCAN+rVV10 is typically 20 to 30% too narrow, by our tests.", "With spin–orbit coupling a gap in r²SCAN+rVV10 is usually too narrow, unless the bands are inverted, so it needn't be nearer the real one than the gap without."], "caution": "Some of these results are doubtful; see the notes after them.", "structure": {"cell": {"a": 4.963, "c": 24.298}, "sites": [["Tl", "3a", 0, 0, 0], ["In", "3b", 0, 0, 0.5], ["At", "6c", 0, 0, 0.2489]], "relaxed_in": "r²SCAN+rVV10", "starting_structure": "a guess, made by putting other elements into another crystal's structure, with its cell estimated from like compounds, by learned potentials and a fit to DFT's volumes"}, "values": {"refractive_index_at_long_wavelengths": 2.82, "electronic_permittivity": 7.98, "refractive_index_at_589_nm": 3.38, "refractive_index_at_589_nm_by_polarisation": {"across c": 3.38, "along c": 3.37}, "birefringence_at_long_wavelengths": 0.003, "birefringence_at_589_nm": 0.005, "abbe_number": null, "onset_of_direct_absorption_at_1_per_μm_eV": 1.56, "onset_above_band_gap_eV": 0.08, "onset_of_direct_absorption_at_10_per_μm_eV": 2.41, "direct_absorption_at_589_nm_per_μm": 4.5, "efficiency_of_an_ideal_solar_cell_0.5_μm_thick_by_direct_absorption_percent": 28.4}, "ground_state": {"method": "r²SCAN+rVV10", "program": "dft", "energy_above_hull_meV_per_atom": 35, "magnetic_order": "none"}, "notes_on_the_results": {"notes": ["Every transition is moved up by 0.25 eV, which makes the least direct gap 1.49 eV, as in HSE06. That is also its band gap, to within 0.02 eV.", "The transition across r²SCAN+rVV10's least direct gap, at the zone-boundary point k = (0, 0.5, 1), is allowed: its Kane energy 2|p|²/m is 1.07 eV, as a mean over polarisations (1.4 across c and 0.35 along c).", "The polarisations' onsets lie close together: their spread, from where one reaches 1 per μm to where all do, is 0.02 eV.", "Up to 8 eV, the mean ε₂, smoothed by 0.1 eV, has peaks of 18 at 4.0 eV and 4.0 at 7.1 eV.", "Light of 589 nm lies above the direct gap, so the index there is the real part of a complex one, which we haven't tested and which can change fast with the wavelength. The mean index rises by 0.3790 from 656 to 486 nm, for an Abbe number of 6.3, which doesn't count, since the crystal absorbs at or near those wavelengths.", "Sunlight (AM1.5G) offers 29.6 mA/cm² above the band gap of 1.48 eV, of which a film 500 nm thick on a mirror, with no reflection at its front, absorbs 26.1. With only the radiative loss of a perfect absorber with that gap, a film's efficiency would be 28.4%.", "Spin–orbit coupling, which is left out, narrows the least direct gap by 0.46 eV, and may move the onsets by as much. The absorption at 589 nm could then be much stronger. A solar cell's efficiency could be far from this one.", "Spin–orbit coupling may invert these bands, which would make this spectrum's edge false."]}, "run_times": {"this_property": ["HSE06 single point (4 atoms, 108 k-points): 13 s on 16 vCPUs (Intel Xeon).", "r²SCAN+rVV10 single point with independent-particle optics, 2 runs (4 atoms, 108 k-points): 25 s (1 k-point for the optics, 9 empty bands) and 5.9 min (30 empty bands, k·p interpolation between the k-points) on 4 vCPUs (Intel Xeon).", "Together these used 29 vCPU-minutes."]}}